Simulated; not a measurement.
{"material": "amorphous Sc₀.₉B₀.₁O₁.₅ on GaN", "family": "amorphous insulators on GaN and silicon carbide", "design": {"channel": "GaN", "host": "Sc", "guest": "B", "share": 0.1, "nitrogen": 0}, "what": "one cell of amorphous Sc₀.₉B₀.₁O₁.₅", "formula": "Sc38B4O63", "method": "Quenched from the melt with the learned potential PET-MAD, which also gave the vibrations, and relaxed with its cell in r²SCAN (our DFT code). The gap with vibrations is from one snapshot, so its difference from the gap at rest is noisy. A gap is at Γ. It passes over one filled level for every 20 anions, and up to as many empty ones that are spread over fewer than ten atoms. Our DFT code is version 0.2.0, and VASP is version 6.6.1, in our patched build r10. PET-MAD gives forces in two ways, as the gradient of its energy and by a quicker direct prediction, which needn't agree with it. This cell was quenched with the gradient, and the glasses in the method's own check against measurements with the direct forces. The optical permittivity is from r²SCAN in VASP.", "check_against_measurements": {"summary": "Barriers for holes were compared with 18 photoemission values from three groups, mostly of simple oxides on GaN. A change of insulator within one group's values was 0.63 eV off, against 1.03 eV for predicting no change, but among the metal oxides alone it was hardly better than predicting no change. Barriers for electrons failed the same check (1.6 eV off, no better than no change), and oxynitrides, the interface's own dipole and the other properties are unchecked.", "properties": {"barrier for holes": {"bar": "missed, with an error in a change of 0.63 eV, where 0.5 was allowed and predicting no change gives 1.03", "least_change_taken_as_resolved": "0.65 eV"}}, "failed": {"barrier for electrons": "an error in a change of 1.63 eV, against a bar of 0.50 and 1.60 for predicting no change"}}, "known_limit": "Against 12 measured cases on GaN and SiC, ten of this method's conduction edges were within about 0.8 eV, as often high as low. MgO's was about 3 eV too low, and that of an oxide of Al and Ti 1.5 eV too high. So a change in the barrier for electrons between insulators was no better than predicting none.", "caveats": ["By our own rule, a cell is partly crystallised if its cations' strongest Bragg peak is over half a perfect crystal's. Glassy ones have 0.15 to 0.4 of it, and some lie between.", "The hybrid's gaps of these glasses can miss those of real films by about 2 eV either way. Silica's is 9.9 eV against a measured 8.9 (Afanas'ev and Stesmans, 2000), and MgO's barriers on GaN are 2.3 eV for holes and 0.1 for electrons, against a measured 1.2 and 2.8 (Supardan and colleagues, 2019)."], "quench_ps": 13.8, "partly_crystallised": false, "density_g_cm3": 3.528, "optical_permittivity_zz": 3.986, "gap_ev": {"r2scan": 4.491, "hse06": 5.703, "dielectric_dependent_pbe0": 6.473, "dielectric_dependent_pbe0_with_vibrations": 6.137}, "cations": {"B": {"anions_around": 3.25, "median_bond_angstrom": 1.394}, "Sc": {"anions_around": 5.868, "median_bond_angstrom": 2.098}}, "largest_force_left_ev_angstrom": 0.029, "structure_from_learned_potential": {"lattice_angstrom": [[10.93, 0.0, 0.0], [0.0, 10.93, 0.0], [0.0, 0.0, 10.93]], "sites_fractional": [["Sc", 0.9025, 0.2231, 0.0554], ["O", 0.513, 0.9591, 0.5703], ["O", 0.2765, 0.3835, 0.9048], ["Sc", 0.3439, 0.317, 0.7247], ["Sc", 0.7976, 0.9836, 0.9212], ["O", 0.56, 0.3098, 0.106], ["O", 0.9549, 0.002, 0.8193], ["Sc", 0.7575, 0.0798, 0.2484], ["O", 0.4648, 0.8286, 0.2669], ["O", 0.0707, 0.2842, 0.156], ["O", 0.8807, 0.0375, 0.0959], ["O", 0.4825, 0.2205, 0.8401], ["O", 0.9498, 0.2077, 0.6362], ["O", 0.9943, 0.7448, 0.0669], ["Sc", 0.2727, 0.9046, 0.2753], ["B", 0.2823, 0.7194, 0.4706], ["Sc", 0.3052, 0.4688, 0.3963], ["O", 0.1125, 0.9925, 0.2353], ["Sc", 0.4045, 0.5309, 0.9171], ["Sc", 0.085, 0.3507, 0.5617], ["O", 0.0676, 0.2129, 0.4058], ["Sc", 0.8784, 0.6216, 0.7156], ["Sc", 0.0881, 0.4081, 0.8503], ["Sc", 0.8021, 0.1977, 0.7451], ["O", 0.7665, 0.7493, 0.7788], ["O", 0.6642, 0.2332, 0.6293], ["O", 0.1203, 0.0276, 0.6123], ["Sc", 0.9091, 0.5827, 0.0819], ["O", 0.9533, 0.5314, 0.2494], ["O", 0.3318, 0.081, 0.3245], ["O", 0.0763, 0.5002, 0.0125], ["O", 0.0499, 0.4979, 0.6927], ["Sc", 0.174, 0.1627, 0.2547], ["Sc", 0.3028, 0.9806, 0.6529], ["O", 0.7529, 0.1648, 0.9336], ["Sc", 0.965, 0.0857, 0.5002], ["O", 0.1157, 0.4514, 0.4068], ["O", 0.3065, 0.5347, 0.0944], ["O", 0.6784, 0.8626, 0.9851], ["Sc", 0.4649, 0.1924, 0.2051], ["B", 0.8065, 0.4364, 0.9051], ["O", 0.803, 0.3965, 0.0266], ["B", 0.5613, 0.4835, 0.3609], ["Sc", 0.3689, 0.0956, 0.9345], ["Sc", 0.3923, 0.6697, 0.1858], ["Sc", 0.3793, 0.2133, 0.4502], ["O", 0.7318, 0.6279, 0.1005], ["Sc", 0.9664, 0.3574, 0.3042], ["O", 0.3815, 0.1574, 0.622], ["O", 0.991, 0.7853, 0.3395], ["Sc", 0.8285, 0.8027, 0.434], ["Sc", 0.3904, 0.8152, 0.8727], ["Sc", 0.9649, 0.8838, 0.1875], ["Sc", 0.5338, 0.5814, 0.6216], ["O", 0.8007, 0.1274, 0.4251], ["O", 0.7304, 0.5212, 0.6008], ["O", 0.5271, 0.7158, 0.7745], ["O", 0.654, 0.7617, 0.5226], ["O", 0.8304, 0.256, 0.2232], ["O", 0.8571, 0.5488, 0.8869], ["O", 0.2693, 0.6559, 0.8795], ["O", 0.5829, 0.493, 0.9531], ["O", 0.3079, 0.1903, 0.0881], ["O", 0.708, 0.0181, 0.7496], ["O", 0.7934, 0.9021, 0.2838], ["O", 0.2423, 0.8324, 0.7329], ["O", 0.0217, 0.7228, 0.7613], ["O", 0.1713, 0.6839, 0.533], ["Sc", 0.0787, 0.1386, 0.7744], ["O", 0.2874, 0.3575, 0.5394], ["O", 0.2945, 0.8535, 0.4537], ["Sc", 0.7035, 0.28, 0.4569], ["Sc", 0.0247, 0.8893, 0.6949], ["O", 0.9037, 0.9094, 0.5577], ["O", 0.4267, 0.4828, 0.732], ["Sc", 0.4943, 0.8291, 0.4522], ["O", 0.3989, 0.9417, 0.0238], ["O", 0.4516, 0.9686, 0.7916], ["O", 0.2363, 0.0721, 0.8246], ["O", 0.2448, 0.7764, 0.1443], ["O", 0.3994, 0.6829, 0.5331], ["O", 0.4814, 0.7104, 0.0195], ["O", 0.1628, 0.2926, 0.7201], ["Sc", 0.5475, 0.1022, 0.691], ["Sc", 0.6511, 0.4696, 0.1454], ["O", 0.6753, 0.4406, 0.337], ["O", 0.8944, 0.6189, 0.5034], ["Sc", 0.639, 0.8496, 0.6929], ["O", 0.5004, 0.4673, 0.4684], ["Sc", 0.6588, 0.6822, 0.935], ["O", 0.5027, 0.5382, 0.263], ["Sc", 0.1805, 0.657, 0.7114], ["Sc", 0.0546, 0.6248, 0.3854], ["Sc", 0.2301, 0.3682, 0.0875], ["B", 0.8249, 0.5104, 0.5191], ["O", 0.8698, 0.3995, 0.4765], ["O", 0.992, 0.2592, 0.8929], ["O", 0.2725, 0.6519, 0.35], ["O", 0.3133, 0.322, 0.286], ["Sc", 0.5487, 0.8933, 0.11], ["O", 0.758, 0.3694, 0.8132], ["O", 0.5439, 0.2203, 0.3772], ["Sc", 0.6176, 0.3015, 0.9342], ["Sc", 0.1627, 0.665, 0.0307], ["O", 0.5903, 0.0595, 0.1725]]}, "structure_after_r2scan": {"lattice_angstrom": [[10.665, 0.0, 0.078], [0.0, 11.153, -0.248], [0.078, -0.248, 10.927]], "sites_fractional": [["Sc", 0.9024, 0.2236, 0.0511], ["O", 0.5107, 0.9516, 0.5687], ["O", 0.2822, 0.3822, 0.9056], ["Sc", 0.3505, 0.3134, 0.7253], ["Sc", 0.7984, 0.9846, 0.9181], ["O", 0.5584, 0.3126, 0.1055], ["O", 0.9555, 0.0075, 0.8089], ["Sc", 0.7602, 0.08, 0.2436], ["O", 0.4635, 0.8302, 0.2703], ["O", 0.0741, 0.2849, 0.1506], ["O", 0.8839, 0.0367, 0.0911], ["O", 0.4871, 0.2146, 0.8358], ["O", 0.956, 0.2047, 0.6289], ["O", 0.989, 0.7406, 0.0646], ["Sc", 0.2667, 0.9059, 0.2862], ["B", 0.2733, 0.721, 0.4776], ["Sc", 0.3097, 0.4685, 0.399], ["O", 0.1004, 0.993, 0.2546], ["Sc", 0.4053, 0.5345, 0.916], ["Sc", 0.0854, 0.3514, 0.5611], ["O", 0.0765, 0.2182, 0.4022], ["Sc", 0.8772, 0.6235, 0.7194], ["Sc", 0.0911, 0.4056, 0.8504], ["Sc", 0.8108, 0.1939, 0.7471], ["O", 0.7657, 0.7553, 0.7786], ["O", 0.6717, 0.2271, 0.6289], ["O", 0.1271, 0.0239, 0.605], ["Sc", 0.9056, 0.5809, 0.0869], ["O", 0.9561, 0.5252, 0.2486], ["O", 0.3297, 0.0816, 0.3162], ["O", 0.0724, 0.502, 0.01], ["O", 0.0525, 0.5003, 0.7], ["Sc", 0.1728, 0.1595, 0.244], ["Sc", 0.3099, 0.9741, 0.6502], ["O", 0.7533, 0.1656, 0.9347], ["Sc", 0.9746, 0.0837, 0.4877], ["O", 0.1169, 0.4549, 0.4124], ["O", 0.3056, 0.5368, 0.0952], ["O", 0.6802, 0.8633, 0.987], ["Sc", 0.4682, 0.1963, 0.2051], ["B", 0.801, 0.4416, 0.9066], ["O", 0.8059, 0.4027, 0.0268], ["B", 0.5643, 0.4867, 0.3637], ["Sc", 0.377, 0.0904, 0.9317], ["Sc", 0.3909, 0.6707, 0.1904], ["Sc", 0.3711, 0.2111, 0.4491], ["O", 0.7254, 0.6316, 0.1098], ["Sc", 0.9681, 0.3581, 0.3035], ["O", 0.3838, 0.1535, 0.6164], ["O", 0.9832, 0.774, 0.3295], ["Sc", 0.8248, 0.8024, 0.4303], ["Sc", 0.3857, 0.8146, 0.873], ["Sc", 0.9602, 0.88, 0.1874], ["Sc", 0.5341, 0.5825, 0.6262], ["O", 0.8082, 0.1327, 0.4185], ["O", 0.7289, 0.5219, 0.6058], ["O", 0.5251, 0.7109, 0.7805], ["O", 0.6507, 0.7546, 0.5266], ["O", 0.8305, 0.2554, 0.2201], ["O", 0.8368, 0.558, 0.8901], ["O", 0.2661, 0.6574, 0.8797], ["O", 0.5818, 0.4914, 0.9582], ["O", 0.3104, 0.1886, 0.085], ["O", 0.7094, 0.0165, 0.7483], ["O", 0.791, 0.9057, 0.285], ["O", 0.2428, 0.8356, 0.7374], ["O", 0.0185, 0.7307, 0.7583], ["O", 0.1544, 0.6999, 0.5367], ["Sc", 0.0849, 0.1379, 0.7651], ["O", 0.2912, 0.3582, 0.5389], ["O", 0.2928, 0.852, 0.4603], ["Sc", 0.7061, 0.2802, 0.459], ["Sc", 0.0264, 0.8885, 0.6819], ["O", 0.9055, 0.9143, 0.5461], ["O", 0.432, 0.4787, 0.7332], ["Sc", 0.4923, 0.817, 0.4536], ["O", 0.3912, 0.9389, 0.0219], ["O", 0.4614, 0.9609, 0.7905], ["O", 0.2448, 0.0773, 0.8186], ["O", 0.2384, 0.7751, 0.1565], ["O", 0.3867, 0.6821, 0.5455], ["O", 0.4799, 0.712, 0.0238], ["O", 0.1659, 0.2926, 0.7158], ["Sc", 0.5532, 0.0998, 0.6834], ["Sc", 0.6468, 0.4733, 0.1464], ["O", 0.678, 0.4396, 0.3345], ["O", 0.8931, 0.6178, 0.5051], ["Sc", 0.6311, 0.85, 0.7001], ["O", 0.5027, 0.4715, 0.4714], ["Sc", 0.6636, 0.6842, 0.9389], ["O", 0.5019, 0.5438, 0.2715], ["Sc", 0.1794, 0.6602, 0.711], ["Sc", 0.0552, 0.6235, 0.3846], ["Sc", 0.2382, 0.3657, 0.0893], ["B", 0.8252, 0.5115, 0.5211], ["O", 0.8716, 0.4003, 0.479], ["O", 0.9915, 0.258, 0.8864], ["O", 0.2685, 0.6491, 0.3577], ["O", 0.3159, 0.3235, 0.2826], ["Sc", 0.5428, 0.8935, 0.1111], ["O", 0.7624, 0.367, 0.8145], ["O", 0.5431, 0.2217, 0.3798], ["Sc", 0.6177, 0.3016, 0.9334], ["Sc", 0.1603, 0.6631, 0.0341], ["O", 0.5898, 0.061, 0.1659]]}, "run_times": ["r²SCAN and HSE06 on the channel's crystal in our DFT code (4 atoms): 11 s on 16 vCPUs (Intel Xeon).", "melt and quench of the insulator on the channel with PET-MAD, 10 runs (292 atoms): 685 to 6,775 s each on 16 vCPUs (AMD EPYC, Intel Xeon).", "r²SCAN relaxation of the stack in our DFT code, 10 runs (382 atoms): 369 to 1,511 s each on 16 vCPUs (AMD EPYC, Intel Xeon).", "melt, quench and vibrations of the glass with PET-MAD, on its energy's gradient, 6 runs (105 atoms): 2,030 to 2,257 s each on 4 vCPUs (Intel Xeon).", "r²SCAN relaxation of the glass in our DFT code, 6 runs (105 atoms): 123 to 347 s each on 16 vCPUs (AMD EPYC).", "levels of the glass in our DFT code, once with HSE06 and twice with dielectric-dependent PBE0, 6 runs (105 atoms): 211 to 444 s each on 16 vCPUs (AMD EPYC, Intel Xeon)."]}